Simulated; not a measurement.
{"formula": "BaPd2SnSb", "space_group": "P4/nmm", "property": "relaxed structure and formation energy", "method": {"name": "r²SCAN", "program": "dft", "known_error": "On compounds other than oxides and halides in our tests, it missed measured formation enthalpies by 0.06 eV per atom and volumes by 1.6% on average. Its competing phases and elements may have used any of our builds. Put on one zero, their energies agreed within 0.13 meV per atom in nine of ten, but about one magnetic run in fifty ended in another state."}, "notes": ["A learned potential took the relaxation's first steps, and DFT finished it. No distortion of lower symmetry was looked for, except any that an order of spins or orbitals brings, so the crystal may be unstable against one.", "The values with spin–orbit coupling rest on a further run, with no atom moved. All the others leave it out.", "The hull is built from a list of measured and predicted phases of these elements, in the same method. Most of those were relaxed by a learned potential and then loosely by DFT, which in a few left the potential's cell as it was.", "In our tests the cohesive energies of 22 transition metals missed by 0.4 eV per atom on average, and a compound carries its elements' errors in proportion.", "The states at the Fermi level are averaged over about 0.1 eV.", "A label such as Pd1 counts that element's sites, in the structure's order.", "r²SCAN puts grey tin, the reference for Sn, about 0.1 eV per atom too far below white tin, the metal (against the real difference in Mehl et al., arXiv:2010.07168). So a metal's formation energy can be about 0.1 eV too high for each Sn atom, as our fit to measured intermetallics also finds, with a wide scatter. That changes its energy above the hull only where elemental Sn is a competing phase."], "caution": "Some of these results are doubtful; see the notes after them.", "structure": {"origin_choice": 2, "cell": {"a": 4.866, "c": 10.445}, "sites": [["Ba", "2c", 0.25, 0.25, 0.2508], ["Pd", "2a", 0.75, 0.25, 0], ["Pd", "2c", 0.25, 0.25, 0.6219], ["Sn", "2c", 0.25, 0.25, 0.8873], ["Sb", "2b", 0.75, 0.25, 0.5]], "relaxed_in": "r²SCAN", "before_relaxation": {"source": "a calculated one from the Open Quantum Materials Database", "space_group": "P4/nmm", "origin_choice": 2, "cell": {"a": 4.847, "c": 10.639}, "sites": [["Ba", "2c", 0.25, 0.25, 0.2497], ["Pd", "2a", 0.75, 0.25, 0], ["Pd", "2c", 0.25, 0.25, 0.6235], ["Sn", "2c", 0.25, 0.25, 0.8849], ["Sb", "2b", 0.75, 0.25, 0.5]]}}, "values": {"formation_energy_eV_per_atom": -0.792, "energy_above_hull_meV_per_atom": 40, "cohesive_energy_eV_per_atom": 4.0, "band_gap_eV": 0.0, "states_at_fermi_level_per_eV_per_atom": 0.51, "unenhanced_sommerfeld_coefficient_mJ_per_K2_per_mol_of_atoms": 1.21, "density_g_per_cm3": 7.93, "volume_Å3_per_atom": 24.73, "magnetic_order": "none", "formation_energy_with_spin_orbit_eV_per_atom": -0.787, "band_gap_with_spin_orbit_eV": 0.0, "states_at_fermi_level_with_spin_orbit_per_eV_per_atom": 0.52, "dimensions_of_bonding": 3, "is_polar": false, "nearest_neighbours_Å": {"Pd–Sn": 2.7, "Pd–Sb": 2.75, "Ba–Sb": 3.56}, "neighbours": {"Ba": "4 Sb at 3.56 Å, 9 Pd (4 at 3.58, 4 at 3.69 and 1 at 3.88 Å) and 5 Sn (4 at 3.73 and 1 at 3.80 Å)", "Pd1": "4 Sn at 2.70 Å, 4 Pd at 3.44 Å and 4 Ba at 3.58 Å", "Pd2": "4 Sb at 2.75 Å, 1 Sn at 2.77 Å and 5 Ba (4 at 3.69 and 1 at 3.88 Å)", "Sn": "5 Pd (4 at 2.70 and 1 at 2.77 Å) and 5 Ba (4 at 3.73 and 1 at 3.80 Å)", "Sb": "4 Pd at 2.75 Å, 4 Sb at 3.44 Å and 4 Ba at 3.56 Å"}, "lowest_mixture_of_other_formulas": [{"formula": "BaPdSb", "space_group": "P-6m2", "share_of_atoms": 0.6, "formation_energy_eV_per_atom": -1.031, "structure_is_by_analogy": true}, {"formula": "PdSn", "space_group": "Pnma", "share_of_atoms": 0.4, "formation_energy_eV_per_atom": -0.503, "structure_is_from": "the Materials Project"}], "energy_above_that_mixture_meV_per_atom": 28}, "notes_on_the_results": {"notes": ["The formation energy is relative to bcc Ba, fcc Pd (ferromagnetic in r²SCAN, unlike the real metal; the moments lower that metal by about 10 meV per Pd atom), grey Sn and rhombohedral Sb.", "The crystal lies 40 meV per atom above another structure of this formula, one from OQMD in space group P2_1/m. That structure has a formation energy of −0.831 eV per atom and 24.3 Å³ per atom, and is listed with 10 atoms in its primitive cell. On its own mesh of k-points, that structure's gap is zero in r²SCAN.", "No lower state came from starting with parallel or opposed spins."]}, "run_times": {"relaxation_and_ground_state": ["The learned potential PET-MAD, first guess at the structure, which DFT may not use (10 atoms): 10 s on 4 vCPUs (Intel Xeon).", "r²SCAN single point, 9 runs: from 11 s (10 atoms, 128 k-points, light settings) to 47 s (10 atoms, 128 k-points, spin-polarised, light settings) on 4 vCPUs (Intel Xeon), summing to 3.9 min.", "r²SCAN single point, 2 runs (20 atoms, 64 k-points, spin-polarised, light settings): 19 to 32 s each on 16 vCPUs (Intel Xeon).", "r²SCAN relaxation, 2 runs (10 atoms, 5 steps): 6 s (192 k-points) and 11 s (384 k-points) on 16 vCPUs (AMD EPYC).", "r²SCAN single point with band energies (10 atoms, 192 k-points, bands at 93 k-points): 14 s on 16 vCPUs (Intel Xeon).", "r²SCAN single point with density of states (10 atoms, 72 k-points, 576-point k-mesh for the density of states): 66 s on 4 vCPUs (Intel Xeon).", "r²SCAN+SOC single point with density of states (10 atoms, 72 k-points, 576-point k-mesh for the density of states): 34 s on 16 vCPUs (Intel Xeon).", "Together these used 51 vCPU-minutes."]}}